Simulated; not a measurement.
{"material": "amorphous Ti₅₅Ge₃₇Al₈ oxide", "family": "optical oxide films and glasses", "design": {"base": "Ti", "second": "Ge", "second_percent": 37, "third": "Al", "third_percent": 8, "fourth": null, "fourth_percent": 0}, "nominal_atomic_percent": {"Al": 2.7, "Ge": 12.5, "O": 66.22, "Ti": 18.58}, "method": "One cell of this glass, which learned potentials quenched from the melt and DFT then relaxed. One cell's values scatter about the glass's. Springs kept the hot anions from pairing. So fast a quench leaves more disorder than a real glass has, and the composition may really crystallise or unmix. VASP then calculated the cells in r²SCAN+rVV10 at one k-point, without spin. A cell counts as relaxed if no force is over 0.15 eV/Å. A learned potential proposes how the ions follow a strain or a field, and directions in which it slides are pinned. That can leave one cell's modulus a fifth too high. The moduli are Voigt's averages, an upper bound. Neighbours are counted within 1.32 times the cation's usual distance to its three nearest anions, and their means are over the cations. The mean bond length averages each kind of bond's median. The formation energy is from the elements' crystals and molecules, whose runs had their own cutoff and k-meshes, with no correction. The electrons' responses are plain r²SCAN's. The spectrum is of independent electrons on a finer mesh, with the empty bands raised by HSE06's shift. Tauc's line is fitted where α is 30,000 to 200,000 per cm, and no gap is given where it ends well below the cells' lowest transitions. The index is at 633 nm, from ε∞ in a finite field, with that spectrum's dispersion.", "check_against_measurements": {"summary": "Against measurements on dense films and bulk glasses of oxides and oxynitrides, this method's mean error, and its root-mean-square error in a change, were: density 1% low and 5% (45 cases); Young's modulus 18% low and 21% (29 cases); index 1% high and 3% (34 cases); dielectric constant κ 3% low and 37% (76 cases); Tauc gap 13% low and 23% (31 cases, and 1 with no value). Over amorphous materials of all sorts, they were 1% high and 2% for 50 bond lengths, and 1% high and 13% for 53 coordination numbers. No formation energy or thermal conductivity was compared.", "properties": {"density": {"bar": "met", "least_change_taken_as_resolved": "12%"}, "Young's modulus": {"bar": "missed, with an error in a change of 21% (23% among films), against a bar of 11% and 64% for predicting no change", "least_change_taken_as_resolved": "26%"}, "refractive index": {"bar": "missed, with an error in a change of 4.1% among films, against a bar of 3.5% and 19% for predicting no change", "least_change_taken_as_resolved": "7%"}, "dielectric constant κ": {"bar": "missed, with an error in a change of 37% (45% among films), against a bar of 15% and 90% for predicting no change", "least_change_taken_as_resolved": "57%"}, "Tauc gap": {"bar": "missed, with an error in a change of 23%, against a bar of 9% and 39% for predicting no change", "least_change_taken_as_resolved": "26%"}, "mean bond length": {"bar": "missed, with an error in a change of 2.7% among films, against a bar of 2% and 22% for predicting no change", "least_change_taken_as_resolved": "4%"}, "mean coordination number": {"bar": "missed, with an error in a change of 13% (15% among films), against a bar of 10% and 69% for predicting no change", "least_change_taken_as_resolved": "17%"}}}, "atoms_in_the_cell": {"Al": 2, "Ge": 13, "O": 67, "Ti": 19}, "density_g_per_cm3": 3.795, "youngs_modulus_gpa": 92.718, "mean_coordination": 4.735, "mean_bond_length_angstrom": 1.837, "formation_energy_ev_per_atom": -2.655, "static_dielectric_constant": 12.708, "refractive_index": 2.017, "tauc_gap_ev": 4.386, "bulk_modulus_gpa": 61.902, "shear_modulus_gpa": 37.077, "electronic_dielectric_constant": 3.897, "hse06_gap_between_levels_at_gamma_ev": 4.468, "failures": [], "structure_from_the_learned_potential": {"cubic_cell_side_angstrom": 10.919, "positions_angstrom": {"Al": [[6.164, 9.009, 9.602], [10.273, 4.557, 0.444]], "Ge": [[5.706, 1.601, 2.004], [4.86, 9.772, 3.102], [1.827, 0.469, 10.492], [8.617, 10.825, 4.931], [9.32, 6.105, 8.559], [3.941, 6.909, 10.281], [1.877, 4.886, 2.847], [5.543, 5.715, 4.822], [1.547, 9.729, 3.823], [10.274, 3.776, 6.564], [4.808, 0.812, 9.037], [2.379, 3.374, 0.681], [4.71, 3.574, 7.672]], "O": [[0.477, 2.371, 5.757], [1.039, 4.554, 1.137], [4.654, 5.522, 0.074], [1.324, 3.2, 3.263], [3.035, 4.093, 7.517], [7.375, 1.239, 1.435], [3.198, 0.32, 9.435], [0.519, 1.073, 9.457], [5.345, 2.097, 3.639], [3.173, 9.176, 3.081], [7.077, 5.418, 1.091], [9.907, 10.436, 7.661], [6.541, 8.762, 7.826], [0.146, 3.905, 9.657], [2.085, 1.668, 0.855], [8.371, 1.397, 9.544], [8.221, 6.729, 3.802], [2.491, 6.513, 2.369], [5.444, 10.375, 4.625], [5.974, 7.027, 5.915], [5.513, 5.105, 7.925], [5.315, 0.298, 7.446], [5.386, 2.968, 0.992], [3.345, 4.076, 2.009], [10.34, 0.148, 5.119], [4.854, 7.644, 8.978], [5.04, 2.529, 9.053], [5.824, 10.745, 10.108], [5.444, 2.776, 6.315], [10.235, 8.65, 9.913], [9.056, 4.702, 7.568], [1.329, 8.783, 5.222], [4.036, 5.005, 5.274], [9.362, 5.797, 10.429], [7.926, 9.58, 9.609], [3.515, 8.231, 0.385], [9.439, 10.659, 0.65], [9.52, 2.914, 0.288], [6.022, 8.503, 2.768], [9.212, 7.589, 7.514], [9.644, 4.225, 4.974], [4.056, 9.067, 6.499], [6.921, 4.613, 5.054], [1.765, 0.511, 3.755], [7.531, 3.356, 3.117], [9.509, 4.525, 2.162], [8.784, 7.964, 1.323], [7.795, 9.867, 6.155], [2.706, 3.675, 9.945], [7.518, 6.501, 9.035], [9.898, 1.685, 2.948], [0.217, 6.304, 8.687], [6.379, 7.932, 0.052], [0.77, 7.435, 0.567], [1.308, 9.938, 0.339], [9.971, 2.32, 7.613], [0.832, 4.617, 7.013], [2.434, 6.924, 6.725], [7.815, 1.449, 5.083], [0.592, 8.967, 2.561], [2.428, 6.302, 9.604], [1.699, 10.808, 6.829], [4.853, 0.083, 1.844], [8.445, 9.827, 3.508], [1.409, 5.485, 4.423], [5.361, 5.733, 3.084], [1.823, 8.824, 8.564]], "Ti": [[0.903, 7.729, 9.604], [5.348, 4.763, 1.529], [1.641, 4.732, 8.823], [10.082, 2.253, 9.457], [7.719, 6.75, 0.136], [0.158, 0.668, 6.835], [2.362, 5.365, 5.972], [8.611, 9.232, 7.849], [7.892, 0.2, 10.679], [8.542, 4.905, 3.744], [2.153, 8.05, 1.624], [0.527, 1.833, 3.993], [6.104, 6.766, 7.786], [2.302, 8.876, 6.795], [6.525, 2.7, 4.855], [8.772, 2.581, 1.972], [7.822, 8.252, 2.909], [10.412, 9.131, 0.733], [5.668, 9.832, 6.38]]}}, "structure_relaxed_by_dft": {"cubic_cell_side_angstrom": 10.925, "positions_angstrom": {"Al": [[6.17, 9.004, 9.602], [10.277, 4.551, 0.441]], "Ge": [[5.703, 1.606, 1.998], [4.864, 9.775, 3.107], [1.823, 0.481, 10.485], [8.628, 10.837, 4.929], [9.322, 6.117, 8.562], [3.956, 6.914, 10.287], [1.872, 4.883, 2.85], [5.549, 5.729, 4.818], [1.538, 9.731, 3.842], [10.273, 3.774, 6.569], [4.818, 0.813, 9.045], [2.39, 3.381, 0.677], [4.714, 3.584, 7.679]], "O": [[0.49, 2.364, 5.777], [1.034, 4.55, 1.136], [4.654, 5.517, 0.073], [1.308, 3.207, 3.281], [3.035, 4.1, 7.522], [7.379, 1.246, 1.434], [3.204, 0.317, 9.441], [0.527, 1.082, 9.424], [5.346, 2.117, 3.635], [3.174, 9.174, 3.102], [7.084, 5.419, 1.095], [9.924, 10.442, 7.681], [6.542, 8.77, 7.825], [0.137, 3.907, 9.655], [2.067, 1.675, 0.851], [8.379, 1.389, 9.55], [8.213, 6.723, 3.804], [2.498, 6.505, 2.353], [5.462, 10.384, 4.624], [5.977, 7.053, 5.907], [5.51, 5.125, 7.93], [5.321, 0.296, 7.448], [5.375, 2.97, 0.979], [3.347, 4.074, 2.02], [10.355, 0.137, 5.14], [4.856, 7.66, 8.975], [5.058, 2.536, 9.059], [5.833, 10.74, 10.108], [5.438, 2.783, 6.314], [10.238, 8.631, 9.931], [9.059, 4.716, 7.561], [1.319, 8.77, 5.238], [4.039, 5.027, 5.291], [9.362, 5.793, 10.437], [7.94, 9.57, 9.614], [3.505, 8.243, 0.381], [9.447, 10.665, 0.647], [9.538, 2.903, 0.295], [6.033, 8.51, 2.751], [9.228, 7.607, 7.511], [9.636, 4.189, 4.97], [4.056, 9.066, 6.499], [6.921, 4.62, 5.052], [1.766, 0.51, 3.766], [7.533, 3.369, 3.108], [9.51, 4.532, 2.16], [8.783, 7.97, 1.33], [7.802, 9.88, 6.16], [2.708, 3.671, 9.939], [7.525, 6.522, 9.032], [9.892, 1.676, 2.967], [0.218, 6.307, 8.686], [6.375, 7.92, 0.045], [0.779, 7.451, 0.57], [1.288, 9.964, 0.341], [9.95, 2.32, 7.618], [0.834, 4.613, 7.016], [2.427, 6.924, 6.755], [7.826, 1.46, 5.073], [0.591, 8.965, 2.569], [2.438, 6.303, 9.61], [1.713, 10.806, 6.835], [4.852, 0.079, 1.842], [8.447, 9.839, 3.5], [1.404, 5.508, 4.423], [5.365, 5.746, 3.078], [1.838, 8.835, 8.59]], "Ti": [[0.908, 7.721, 9.609], [5.357, 4.764, 1.532], [1.647, 4.736, 8.825], [10.078, 2.254, 9.458], [7.73, 6.752, 0.139], [0.173, 0.666, 6.863], [2.356, 5.372, 5.974], [8.613, 9.243, 7.846], [7.906, 0.186, 10.689], [8.547, 4.905, 3.747], [2.165, 8.053, 1.634], [0.525, 1.83, 4.01], [6.11, 6.782, 7.774], [2.301, 8.873, 6.812], [6.525, 2.705, 4.862], [8.783, 2.582, 1.979], [7.833, 8.252, 2.912], [10.429, 9.135, 0.738], [5.668, 9.836, 6.382]]}}, "run_times": ["melt and quench on the learned potential PET-MAD-S 1.6 (with VASP's single points, to correct its pressure), 6 runs (100 to 101 atoms): 8,178 to 10,283 s each on 4 vCPUs (AMD EPYC).", "r²SCAN+rVV10 relaxation in VASP, 6 runs (100 to 101 atoms): 961 to 3,777 s each on 16 vCPUs (AMD EPYC, Intel Xeon).", "r²SCAN response to a field in VASP, 4 runs (100 to 101 atoms): 1,094 to 3,863 s each on 16 vCPUs (AMD EPYC, Intel Xeon).", "r²SCAN+rVV10 force constants in VASP, 4 runs (100 to 101 atoms): 1,515 to 3,940 s each on 16 vCPUs (AMD EPYC).", "r²SCAN+rVV10 elastic constants in VASP, 6 runs (100 to 101 atoms): 1,860 to 4,907 s each on 16 vCPUs (AMD EPYC, Intel Xeon).", "HSE06 levels in VASP, 4 runs (100 to 101 atoms): 213 to 488 s each on 16 vCPUs (AMD EPYC, Intel Xeon).", "r²SCAN optical spectrum in VASP, 4 runs (100 to 101 atoms): 950 to 1,436 s each on 16 vCPUs (AMD EPYC)."]}